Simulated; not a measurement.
{"fragment": "Sc(CH3)Br2", "formula": "ScCH3Br2", "face": "Al₃Sc(111)", "about": "Part of a network of reactions for the thermal atomic layer deposition of Al3Sc on itself. The slab was cut from the crystal at rev-vdW-DF2's lattice (a = 4.094 Å), and is 7.3 Å thick, with its lowest 50% of atoms held and Al and Sc outermost. In rev-vdW-DF2 it had the lowest surface energy of 9 endings of 5 low-index faces that aren't polar, each in its smallest cell, at chemical potentials midway between those of the film's equilibria with its two neighbouring solids. In rev-vdW-DF2's tests of this slab with Cl, CO and an adatom, a finer k-mesh than the energies' moved an energy of adsorption by up to 0.03 eV (2.3%), a wider cell (where the site was the same) by 0.04 eV (2.8%), and more held layers by 0.11 eV (7.6%), where the percentages are of those energies' mean size.", "method": "Plane-wave PAW DFT. rev-vdW-DF2 made the structures and vibrations, from starts that learned potentials proposed, and r²SCAN+rVV10, optB88-vdW and RPBE are single points on those structures. optB88-vdW is close kin to rev-vdW-DF2, so their agreement shows little, and RPBE has no dispersion, so it binds large fragments too weakly. A star marks what is adsorbed. Each fragment is alone in its cell on a clean face, where a film that grows is crowded and rough. Energies are electronic, with no zero-point energy unless they say so. The slab is Al48Sc16, with its lowest 32 atoms held, in a cell of 1.16 nm² by 25 Å, with a dipole correction. Its k-mesh is 2×2 shifted for structures and 3×3 shifted for energies, which are extrapolated from a Gaussian smearing of 0.2 eV. Each energy had a search for lower electronic states. rev-vdW-DF2's also tested for a magnet, and the other methods have spin only where it found one. Free molecules and solids were relaxed in rev-vdW-DF2 too, in cells and meshes of their own, and each method has one cutoff for them and the slab. Atoms count as bonded within 1.22 times the sum of their covalent radii plus 0.1 Å, and hollows of different stacking aren't told apart. Wavenumbers are with the slab held still, so by the reduced mass the stretch of a bond to one of its atoms is too low, by up to about half where that atom is much the lighter.", "search": "The learned potential PET-MAD relaxed 112 starts, which were made by docking it at random sites. It then tried 64 changes to the lowest. Another learned potential relaxed 144 more starts. DFT relaxed 5 of the proposed structures.", "known_errors": ["Against 9 binding energies of H, O and small molecules on Ru, Rh and Ir, derived from measurements, the mean absolute error was 0.33 eV (29% of the mean size) in rev-vdW-DF2, 0.49 (43%) in r²SCAN+rVV10, 0.33 (29%) in optB88-vdW and 0.29 (25%) in RPBE. In rev-vdW-DF2, all of them were too strong. RPBE's error is mostly that of NH₃ and two alkanes, which it binds too weakly or not at all. In rev-vdW-DF2, 7 differences between them of over 0.2 eV (0.61 on average) were 25% off, and 100% had the right sign. So rev-vdW-DF2 missed our pass mark (0.2 eV and 25%, with differences under 50% off and 85% right in sign). Trends between faces are barely tested. No measured case had a halogen, a precursor or a large ligand, or was on Mo or a compound.", "In all 26 whole reactions that were checked against tabulated enthalpies (of metal halides, carbonyls and RuO₄), all four methods put the way from the gaseous precursor to the film too far uphill, by a mean 1.6 to 1.9 eV a molecule (47% to 57% of the mean size). Their spread doesn't show this error, and how it's shared among the steps is unknown.", "A random 75 early fragments were searched again, about three times as hard and from another seed. In rev-vdW-DF2 that found a state over 0.1 eV lower (3% of a mean formation energy) in 6 of them, by at most 0.8 eV. The larger ones among them had had about 50 to 65 starts on PET-MAD, where later ones have 112."], "formation_energy_eV": {"reaction": "Sc(solid) + 2 HBr(g) + CH4(g) → Sc(CH3)Br2* + 1.5 H2(g)", "rev-vdW-DF2": -4.9, "r²SCAN+rVV10": -5.21, "optB88-vdW": -5.14, "RPBE": -3.73, "range": "1.48 eV, 31% of their mean size (0.31 eV without RPBE)", "signs": "agree"}, "in_rev-vdW-DF2": {"bonded": "Sc to 3 Al and 1 Sc; Br to 1 Sc (×2); C to 1 Sc", "bonds_to_the_slab_Å": {"Sc1–Al(s)": [2.82, 2.82, 2.89], "Sc1–Sc(s)": [3.51], "Br2–Sc(s)": [2.77], "Br3–Sc(s)": [2.77], "C4–Sc(s)": [2.52]}, "own_bonds_Å": {"Sc1–Br2": 2.66, "Sc1–Br3": 2.66, "Sc1–C4": 2.27, "C4–H5": 1.11, "C4–H6": 1.11, "C4–H7": 1.11}, "bader_charge_e": -0.5, "bader_charges_e": {"Sc1": 1.5, "Br2": -0.69, "Br3": -0.69, "C4": -0.58, "H5": -0.01, "H6": -0.01, "H7": -0.03}, "work_function_eV": {"clean": 4.43, "with_it": 4.52}, "d_band_centre_of_the_bonded_atoms_when_clean_eV": 1.95, "largest_move_of_a_slab_atom_Å": 0.34, "wavenumbers_cm-1": "38 41 66 82 100 105 107 150 211 218 241 263 335 452 515 1165 1346 1394 2809 2870 2902", "poses_and_their_eV_above_it_on_the_structures_mesh": [["Sc to 3 Al and 1 Sc; Br to 1 Sc (×2); C to 1 Sc", 0.0], ["Sc to 3 Al and 1 Sc; Br to 1 Sc (×2); C to 1 Sc", 0.06], ["Sc to 3 Al and 1 Sc; Br to 1 Sc (×2); C to 1 Sc", 0.15], ["Sc to 3 Al and 1 Sc; Br to 1 Sc (×2); C to 1 Al and 1 Sc; H to 1 Sc", 0.35]], "structure_Å": "Sc1 0.00 0.00 1.88; Br2 -2.18 -1.28 2.72; Br3 0.02 2.52 2.72; C4 1.89 -1.09 2.49; H5 2.16 -0.21 3.11; H6 1.27 -1.77 3.11; H7 2.86 -1.65 2.40; Sc(s) 2.62 -1.51 0.11; Al(s) -0.17 -1.79 -0.29; Al(s) -1.73 1.00 -0.20; Al(s) 1.46 1.04 -0.29; Sc(s) -2.98 -1.55 0.08; Sc(s) -0.14 3.36 0.08"}, "run_times": ["a search for a fragment's poses with the learned potential PET-MAD (71 atoms): 396 s on 16 vCPUs (AMD EPYC).", "relaxations with a learned potential, and not DFT (71 atoms): 24 s on one shared H100.", "rev-vdW-DF2 relaxation of a slab, 6 runs (64 to 71 atoms): 17 to 91 s each on 16 vCPUs (AMD EPYC).", "rev-vdW-DF2 single point on a slab, with a search for lower electronic states, 3 runs (64 to 71 atoms): 14 to 133 s each on 16 vCPUs (AMD EPYC).", "r²SCAN+rVV10 single point on a slab, with a search for lower electronic states, 2 runs (64 to 71 atoms): 59 to 82 s each on 16 vCPUs (AMD EPYC).", "optB88-vdW single point on a slab, with a search for lower electronic states, 2 runs (64 to 71 atoms): 23 to 30 s each on 16 vCPUs (AMD EPYC).", "RPBE single point on a slab, with a search for lower electronic states, 2 runs (64 to 71 atoms): 12 to 23 s each on 16 vCPUs (AMD EPYC).", "rev-vdW-DF2 force constants of an adsorbate by finite differences in the DFT code, 2 runs (71 atoms): 151 to 206 s each on 16 vCPUs (AMD EPYC)."]}